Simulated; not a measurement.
{"formula": "TlNpH2Br8", "space_group": "P-1", "property": "band gap", "method": {"name": "HSE06, without phonons or spin–orbit coupling", "program": "dft", "known_error": "We have no test on such magnets, and in our tests on four magnetic dioxides of actinides HSE06 missed the measured gap by 0.3 eV on average."}, "notes": ["Whether the gap is direct is judged in the zone of the magnetic cell, which is twice as large as the crystal's primitive cell and folds its bands.", "Spin–orbit coupling, which is left out, splits a partly filled f shell, and may change this gap markedly.", "The remaining notes are on the crystal's structure and ground state.", "A partly filled 5f shell has several states in r²SCAN, and a calculation can end in one that is up to 0.1 eV per atom above the lowest, with another gap and another ranking of the magnetic orders.", "The ground state's moments on neptunium are the spins alone, without the orbital moments that spin–orbit coupling brings. The real moments on neptunium, and their order, may be quite different, or they may vanish.", "r²SCAN puts the filled 5f levels of neptunium too high and the empty ones too low, so the real gap may be much wider than r²SCAN's, as it was by 1.5 to 2 eV in our tests of three dioxides.", "r²SCAN+rVV10 can choose the wrong magnetic order, or give one to a crystal that really has none."], "caution": "The crystal's structure or ground state is in some doubt; see the notes after the results.", "values": {"band_gap_eV": 1.7, "gap_type": "indirect, but nearly direct", "least_direct_gap_eV": 1.73, "band_gap_with_spin_orbit_eV": null}, "structure": {"cell": {"a": 6.671, "b": 7.2, "c": 9.08, "alpha": 106.38, "beta": 86.58, "gamma": 115.2}, "sites": [["Tl", "1a", 0, 0, 0], ["Np", "1b", 0, 0, 0.5], ["H", "2i", 0.4523, 0.5558, 0.7783], ["Br", "2i", 0.0985, 0.7769, 0.2382], ["Br", "2i", 0.0244, 0.74, 0.6527], ["Br", "2i", 0.433, 0.2583, 0.5706], ["Br", "2i", 0.4513, 0.7138, 0.9184]], "relaxed_in": "r²SCAN+rVV10", "starting_structure": "a calculated one from the Alexandria database"}, "ground_state": {"method": "r²SCAN+rVV10", "program": "dft", "energy_above_hull_meV_per_atom": 45, "band_gap_eV": 0.96, "band_gap_with_spin_orbit_eV": 0.8, "magnetic_order": "antiferromagnetic"}, "notes_on_the_results": {"notes": ["HSE06 with spin–orbit coupling isn't set up here for magnets. The change that the coupling makes in r²SCAN+rVV10 would leave a gap of 1.54 eV, but what it does to this partly filled shell there needn't hold in HSE06.", "The remaining notes are on the crystal's structure and ground state.", "The crystal's relaxation moved far from the starting structure."]}, "run_times": {"this_property": ["HSE06 single point with band energies, 2 runs (24 atoms, 12 k-points, bands at 6 k-points, spin-polarised): 18 to 31 min each on 32 vCPUs (Intel Xeon).", "PBEsol+U single point, 2 runs (24 atoms, 6 k-points, spin-polarised): 27 s to 5.5 min each on 4 vCPUs (Intel Xeon).", "PBEsol+U search for the lowest filling of the orbitals (24 atoms, 6 k-points, spin-polarised, light settings): 12 min on 4 vCPUs (Intel Xeon).", "Together these used 28 vCPU-hours."]}}